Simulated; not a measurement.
{"formula": "BeCdSi2P4", "space_group": "I-4", "property": "point defect", "of": {"defect": "Cr on Cd's site"}, "method": {"name": "r²SCAN supercell at one k-point, searched from several starting structures in PBEsol, corrected for its size, and set against HSE06's band edges", "program": "VASP 6.6.1, with our DFT code for the band edges and the permittivity, and pydefect 0.10.1 for the correction", "known_error": "Twenty-nine levels of Ti to Cu, nearly all in tetrahedral semiconductors, were 0.2 eV from measured ones on average, but both in gaps of over 3.5 eV were 0.8 too high; formation energies were 0.5 eV off for Schottky and Frenkel pairs, nearly all in halides, and a like calculation of neutral oxygen vacancies was 0.8 eV off."}, "notes": ["Charges from +4 to −2 were calculated, in a supercell of 48 atoms whose images lie 10.0 Å apart. There, at one mean-value k-point, away from Γ, VASP relaxed 38 defect structures with PBEsol, and then, with r²SCAN, the best at each charge that the defect held. A relaxation stops, often at its first step in the second functional, once it is predicted to gain under 4 meV more in the first or 8 meV in the second, and that gain is counted. One that runs out of steps may have up to 50 meV left. The size correction (after Kumagai and Oba) uses a static permittivity of 11.1 to 11.3 by axis.", "The remaining notes are on the crystal's structure and ground state.", "The gap in r²SCAN is typically 20 to 30% too narrow, by our tests."], "caution": "Some of these results are doubtful; see the notes after them.", "values": {"host_band_gap_eV": 2.06, "stable_charges": [2, 1, 0, -1], "transition_levels": [{"charges": "+2/+1", "above_valence_band_eV": 0.11, "below_conduction_band_eV": 1.95}, {"charges": "+1/0", "above_valence_band_eV": 0.71, "below_conduction_band_eV": 1.34}, {"charges": "0/-1", "above_valence_band_eV": 1.39, "below_conduction_band_eV": 0.67}], "formation_energy_with_fermi_level_at_valence_band_top_eV": {"+2": 0.07, "+1": 0.17, "0": 0.89, "-1": 2.28}, "formation_energy_with_fermi_level_in_mid_gap_eV": 0.89, "growth_for_these_energies": {"favours_the_defect": "most", "chemical_potentials_from_elements_at_0_K_eV": {"Cr": -1.0, "Cd": -0.65}, "in_equilibrium_with": ["the phases into which the crystal would decompose, in its place", "solid CdSiP₂ from the Materials Project", "solid CrP from the Materials Project", "solid SiP from the Materials Project"]}, "unpaired_electrons": {"+2": 2, "+1": 3, "0": 4, "-1": 5}, "capture_of_a_carrier": {"charge_before": 1, "captures": "electron", "zero_phonon_line_eV": 1.34, "relaxation_energy_eV": 0.14, "mean_phonon_energy_meV": 42, "huang_rhys_factor": 3.4, "classical_barrier_to_nonradiative_capture_eV": 2.52, "emission_peak_if_radiative_eV": 1.2, "emission_width_at_300_K_eV": 0.22}}, "structure": {"cell": {"a": 5.376, "c": 10.466}, "sites": [["Be", "2a", 0, 0, 0], ["Cd", "2c", 0, 0.5, 0.25], ["Si", "2b", 0, 0, 0.5], ["Si", "2d", 0, 0.5, 0.75], ["P", "8g", 0.2257, 0.2668, 0.8856]], "relaxed_in": "r²SCAN", "starting_structure": "a calculated one from the Open Quantum Materials Database"}, "ground_state": {"method": "r²SCAN", "program": "our DFT code", "energy_above_hull_meV_per_atom": 48, "magnetic_order": "none"}, "notes_on_the_results": {"notes": ["Aligned by the mean electrostatic potential, HSE06's valence-band top lies 0.32 eV below r²SCAN's, and its conduction-band bottom 0.10 eV above r²SCAN's, whose gap is 1.64 eV with the supercell's settings. Unless it is said below, a deep level stays put while those edges move, so its depth changes by that edge's shift.", "At a charge of +2, with two unpaired electrons and 78% of the atoms' spin on one Cr, it has 4 P at 2.36 Å, where Cd had 4 P at 2.50 Å. At a charge of +1, with three unpaired electrons and 86% of the atoms' spin on one Cr, it has 4 P at 2.37 to 2.40 Å, where Cd had 4 P at 2.50 Å. At a charge of 0, with four unpaired electrons and 90% of the atoms' spin on one Cr, it has 4 P at 2.40 Å, where Cd had 4 P at 2.50 Å. At a charge of −1, with five unpaired electrons and 89% of the atoms' spin on one Cr, it has 4 P at 2.39 Å, where Cd had 4 P at 2.50 Å.", "These energies put the crystal 48 meV per atom above its competing phases of other formulas, so it is taken as level with them, which narrows the chemical potentials' range or fixes them.", "At a charge of +1 the defect can capture an electron from the conduction-band bottom, which frees 1.34 eV. The atoms then move, by 1.7 amu^½ Å in mass-weighted distance, and give 0.14 eV to phonons, so the emission peaks at 1.20 eV. Of that relaxation, 0.03 eV is the correction for the cell's size, mostly for the ions' polarisation beyond it. The motion and its forces are only those within the cell. By the forces that set off that motion, the phonons' mean energy is 42 meV, and so the Huang–Rhys factor is 3.4. That makes the band 0.18 eV wide at half its height in the cold, and 0.22 eV at 300 K. The two states' parabolas cross 2.5 eV up, which is the classical barrier to capture without light. Any error in HSE06's gap passes into these energies. Stiff modes rule the phonons' mean energy, so the Huang–Rhys factor is a lower bound. This isn't the light of a transition within Cr's own d or f shells, which wasn't calculated. In our tests in GaN, this method's emission peaks were 0.15 to 0.9 eV too low.", "Where Cr has a partly filled d or f shell, its levels are less sure, since r²SCAN misplaces such a shell. That near the valence-band top, and at so high a charge, (+2/+1) may not lie in the gap at all, given the error of the correction for the cell's size.", "With the Fermi level at the valence-band top, the formation energy is 3.21 eV at a charge of +4. By these runs that charge is never stable, and in a larger cell the defect may not keep it.", "The level (+2/+1) lies inside r²SCAN's own valence band, and would leave the gap if it moved with that edge to HSE06's. Only the nearest neighbours are listed, so longer bonds may be left out."]}, "run_times": {"this_property": ["Our DFT code, r²SCAN single point (8 atoms, 75 k-points): 6 s on 4 vCPUs (Intel Xeon Platinum 8488C).", "Our DFT code, HSE06 single point with band energies (8 atoms, 75 k-points, bands at 3 k-points): 46 s on 16 vCPUs (AMD EPYC).", "Our DFT code, r²SCAN single point with band energies (8 atoms, 128 k-points, bands at 4 k-points): 6 s on 4 vCPUs (AMD EPYC).", "Our DFT code, r²SCAN DFPT Γ-point phonons, permittivity and Born charges with their ground state (8 atoms, 5×5×5 k-mesh, further k-points of its own for the field's response): 25 s on 16 vCPUs (AMD EPYC).", "pydefect, finite-size charge corrections, 38 runs: 2 to 3 s each on 4 vCPUs (AMD EPYC), summing to 85 s.", "Its runs, timed or not, include those on the perfect crystal, and any on an element, but not those behind its hull of competing phases."]}}